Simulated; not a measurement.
{"formula": "AgHf(BO3)2", "space_group": "C2/c", "property": "Bader charges", "method": {"name": "r²SCAN, with Bader's analysis of the density", "program": "our DFT code", "known_error": "In our tests on over 100 crystals, our DFT code's and VASP's mean charges of an element differed by 0.01 e in the median, and by about 0.3 e at most, in perchlorates, where our DFT code's match a calculation with all the electrons."}, "notes": ["Sites are numbered by element in the order of the structure's list, and are given only where an element's atoms differ by 0.05 e or more.", "A Bader charge is not an oxidation state: in a salt it's usually smaller, and in an alloy it also counts how the atoms share the space.", "Our own script averages the atoms' charges, and gives any maximum of the density on a bond between two like atoms of a non-metal or metalloid to those atoms.", "The values leave out spin–orbit coupling.", "The remaining notes are on the crystal's structure and ground state.", "r²SCAN can choose the wrong magnetic order, or give one to a crystal that really has none."], "caution": "The crystal's structure or ground state is in some doubt; see the notes after the results.", "structure": {"cell": {"a": 7.279, "b": 9.804, "c": 6.509, "beta": 109.4}, "sites": [["Ag", "4e", 0, 0.0906, 0.25], ["Hf", "4e", 0, 0.5672, 0.25], ["B", "8f", 0.2429, 0.3395, 0.254], ["O", "8f", 0.0877, 0.3974, 0.0915], ["O", "8f", 0.1767, 0.0672, 0.5843], ["O", "8f", 0.2082, 0.2927, 0.7563]], "relaxed_in": "r²SCAN", "starting_structure": "a calculated one from the Alexandria database"}, "values": {"mean_charges_e": {"Ag": 1.06, "Hf": 2.8, "B": 2.42, "O": -1.45}, "charges_of_unlike_sites_e": {"O1": -1.49, "O2": -1.38, "O3": -1.48}, "mean_basin_volumes_Å3": {"Ag": 16.1, "Hf": 9.7, "B": 1.6, "O": 13.4}}, "ground_state": {"method": "r²SCAN", "program": "our DFT code", "energy_above_hull_meV_per_atom": 95, "magnetic_order": "antiferromagnetic"}, "notes_on_the_results": {"notes": ["The remaining notes are on the crystal's structure and ground state.", "Without a U, the gap in r²SCAN of a compound with moments on an open d shell can be several times too narrow."]}, "run_times": {"this_property": ["Our DFT code, r²SCAN single point with Bader charges (40 atoms, 90 k-points, spin-polarised): 59 s on 16 vCPUs (AMD EPYC)."]}}